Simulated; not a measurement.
{"material": "amorphous La₀.₆Hf₀.₄O₁.₇ on 4H-SiC", "family": "amorphous insulators on GaN and silicon carbide", "design": {"channel": "4H-SiC", "host": "La", "guest": "Hf", "share": 0.4, "nitrogen": 0}, "what": "one periodic stack of amorphous La₀.₆Hf₀.₄O₁.₇ and 4H-SiC(0001), with two interfaces", "formula": "Hf13La20C120H24O68Si120", "method": "Quenched from the melt with the learned potential PET-MAD, and partly relaxed in r²SCAN with the channel's inner planes held. The barriers use this stack's line-up, HSE06 edges for the channel, and dielectric-dependent PBE0 edges for the vibrating glass. The channel is two mirrored halves, whose backs are capped with hydrogen and face each other across a gap.", "check_against_measurements": {"summary": "Barriers for holes were compared with 18 photoemission values from three groups, mostly of simple oxides on GaN. A change of insulator within one group's values was 0.63 eV off, against 1.03 eV for predicting no change, but among the metal oxides alone it was hardly better than predicting no change. Barriers for electrons failed the same check (1.6 eV off, no better than no change), and oxynitrides, the interface's own dipole and the other properties are unchecked.", "properties": {"barrier for holes": {"bar": "missed, with an error in a change of 0.63 eV, where 0.5 was allowed and predicting no change gives 1.03", "least_change_taken_as_resolved": "0.65 eV"}}, "failed": {"barrier for electrons": "an error in a change of 1.63 eV, against a bar of 0.50 and 1.60 for predicting no change"}}, "known_limit": "Against 12 measured cases on GaN and SiC, ten of this method's conduction edges were within about 0.8 eV, as often high as low. MgO's was about 3 eV too low, and that of an oxide of Al and Ti 1.5 eV too high. So a change in the barrier for electrons between insulators was no better than predicting none.", "caveats": ["By our own rule, a cell is partly crystallised if its cations' strongest Bragg peak is over half a perfect crystal's. Glassy ones have 0.15 to 0.4 of it, and some lie between.", "The hybrid's gaps of these glasses can miss those of real films by about 2 eV either way. Silica's is 9.9 eV against a measured 8.9 (Afanas'ev and Stesmans, 2000), and MgO's barriers on GaN are 2.3 eV for holes and 0.1 for electrons, against a measured 1.2 and 2.8 (Supardan and colleagues, 2019)."], "quench_ps": 13.8, "partly_crystallised": false, "strongest_bragg_peak_of_the_cations": 0.306, "barriers_ev": {"electrons": 0.427, "holes": 2.105}, "r2scan_gap_at_one_k_point_ev": 0.729, "largest_force_left_ev_angstrom": 0.467, "structure_from_learned_potential": {"lattice_angstrom": [[9.228, 5.328, 0.0], [-9.228, 5.328, 0.0], [0.0, 0.0, 45.07]], "sites_fractional": [["Si", 0.0015, 0.5044, 0.6086], ["Si", 0.167, 0.8381, 0.6092], ["Si", 0.0015, 0.007, 0.6085], ["Si", 0.1674, 0.3366, 0.6048], ["Si", 0.3297, 0.6682, 0.6065], ["Si", 0.3362, 0.1762, 0.6083], ["Si", 0.4984, 0.5055, 0.6078], ["Si", 0.6678, 0.8383, 0.6094], ["Si", 0.4999, 0.0054, 0.6093], ["Si", 0.6672, 0.3387, 0.6085], ["Si", 0.8324, 0.6731, 0.6113], ["Si", 0.8296, 0.1699, 0.6085], ["C", 0.1645, 0.6708, 0.5935], ["C", 0.334, 0.0053, 0.5949], ["C", 0.1673, 0.1696, 0.5934], ["C", 0.3328, 0.503, 0.5927], ["C", 0.5006, 0.8382, 0.5948], ["C", 0.5023, 0.34, 0.5938], ["C", 0.6676, 0.6719, 0.5948], ["C", 0.8334, 0.005, 0.5945], ["C", 0.6653, 0.1707, 0.5942], ["C", 0.8343, 0.5064, 0.5955], ["C", 0.999, 0.8373, 0.5953], ["C", 0.9978, 0.3356, 0.594], ["Si", 0.1658, 0.6675, 0.5522], ["Si", 0.3335, 0.0007, 0.5528], ["Si", 0.1667, 0.1669, 0.5518], ["Si", 0.3332, 0.5001, 0.5515], ["Si", 0.5005, 0.8346, 0.5527], ["Si", 0.5007, 0.3344, 0.5523], ["Si", 0.6674, 0.6677, 0.5528], ["Si", 0.8331, 0.0006, 0.5526], ["Si", 0.6661, 0.1671, 0.5524], ["Si", 0.8335, 0.5018, 0.553], ["Si", 0.9994, 0.8334, 0.553], ["Si", 0.9997, 0.3335, 0.5521], ["C", 0.1667, 0.5, 0.5383], ["C", 0.3333, 0.8333, 0.5383], ["C", 0.1667, 1.0, 0.5383], ["C", 0.3333, 0.3333, 0.5383], ["C", 0.5, 0.6667, 0.5383], ["C", 0.5, 0.1667, 0.5383], ["C", 0.6667, 0.5, 0.5383], ["C", 0.8333, 0.8333, 0.5383], ["C", 0.6667, 1.0, 0.5383], ["C", 0.8333, 0.3333, 0.5383], ["C", 0.0, 0.6667, 0.5383], ["C", 0.0, 0.1667, 0.5383], ["Si", 0.1667, 0.5, 0.4963], ["Si", 0.3333, 0.8333, 0.4963], ["Si", 0.1667, 1.0, 0.4963], ["Si", 0.3333, 0.3333, 0.4963], ["Si", 0.5, 0.6667, 0.4963], ["Si", 0.5, 0.1667, 0.4963], ["Si", 0.6667, 0.5, 0.4963], ["Si", 0.8333, 0.8333, 0.4963], ["Si", 0.6667, 1.0, 0.4963], ["Si", 0.8333, 0.3333, 0.4963], ["Si", 0.0, 0.6667, 0.4963], ["Si", 0.0, 0.1667, 0.4963], ["C", 0.1667, 0.6667, 0.4823], ["C", 0.3333, 0.0, 0.4823], ["C", 0.1667, 0.1667, 0.4823], ["C", 0.3333, 0.5, 0.4823], ["C", 0.5, 0.8333, 0.4823], ["C", 0.5, 0.3333, 0.4823], ["C", 0.6667, 0.6667, 0.4823], ["C", 0.8333, 0.0, 0.4823], ["C", 0.6667, 0.1667, 0.4823], ["C", 0.8333, 0.5, 0.4823], ["C", 0.0, 0.8333, 0.4823], ["C", 0.0, 0.3333, 0.4823], ["Si", 0.1667, 0.6667, 0.4404], ["Si", 0.3333, 0.0, 0.4404], ["Si", 0.1667, 0.1667, 0.4404], ["Si", 0.3333, 0.5, 0.4404], ["Si", 0.5, 0.8333, 0.4404], ["Si", 0.5, 0.3333, 0.4404], ["Si", 0.6667, 0.6667, 0.4404], ["Si", 0.8333, 0.0, 0.4404], ["Si", 0.6667, 0.1667, 0.4404], ["Si", 0.8333, 0.5, 0.4404], ["Si", 0.0, 0.8333, 0.4404], ["Si", 0.0, 0.3333, 0.4404], ["C", 1.0, 0.5, 0.4266], ["C", 0.1667, 0.8333, 0.4266], ["C", 0.0, 0.0, 0.4266], ["C", 0.1667, 0.3333, 0.4266], ["C", 0.3333, 0.6667, 0.4266], ["C", 0.3333, 0.1667, 0.4266], ["C", 0.5, 0.5, 0.4266], ["C", 0.6667, 0.8333, 0.4266], ["C", 0.5, 1.0, 0.4266], ["C", 0.6667, 0.3333, 0.4266], ["C", 0.8333, 0.6667, 0.4266], ["C", 0.8333, 0.1667, 0.4266], ["Si", 1.0, 0.5, 0.3846], ["Si", 0.1667, 0.8333, 0.3846], ["Si", 0.0, 0.0, 0.3846], ["Si", 0.1667, 0.3333, 0.3846], ["Si", 0.3333, 0.6667, 0.3846], ["Si", 0.3333, 0.1667, 0.3846], ["Si", 0.5, 0.5, 0.3846], ["Si", 0.6667, 0.8333, 0.3846], ["Si", 0.5, 1.0, 0.3846], ["Si", 0.6667, 0.3333, 0.3846], ["Si", 0.8333, 0.6667, 0.3846], ["Si", 0.8333, 0.1667, 0.3846], ["C", 0.1667, 0.6667, 0.3706], ["C", 0.3333, 0.0, 0.3706], ["C", 0.1667, 0.1667, 0.3706], ["C", 0.3333, 0.5, 0.3706], ["C", 0.5, 0.8333, 0.3706], ["C", 0.5, 0.3333, 0.3706], ["C", 0.6667, 0.6667, 0.3706], ["C", 0.8333, 0.0, 0.3706], ["C", 0.6667, 0.1667, 0.3706], ["C", 0.8333, 0.5, 0.3706], ["C", 0.0, 0.8333, 0.3706], ["C", 0.0, 0.3333, 0.3706], ["H", 0.1667, 0.6667, 0.3468], ["H", 0.3333, 0.0, 0.3468], ["H", 0.1667, 0.1667, 0.3468], ["H", 0.3333, 0.5, 0.3468], ["H", 0.5, 0.8333, 0.3468], ["H", 0.5, 0.3333, 0.3468], ["H", 0.6667, 0.6667, 0.3468], ["H", 0.8333, 0.0, 0.3468], ["H", 0.6667, 0.1667, 0.3468], ["H", 0.8333, 0.5, 0.3468], ["H", 0.0, 0.8333, 0.3468], ["H", 0.0, 0.3333, 0.3468], ["Si", 0.9954, 0.4976, 0.0022], ["Si", 0.1586, 0.8251, 0.9984], ["Si", 0.0021, 0.0011, 0.9987], ["Si", 0.1649, 0.3347, 0.0002], ["Si", 0.3376, 0.6662, 0.9985], ["Si", 0.3345, 0.1595, 0.9999], ["Si", 0.4909, 0.4887, 0.9994], ["Si", 0.6692, 0.8359, 0.9989], ["Si", 0.501, 0.9984, 0.0002], ["Si", 0.6643, 0.3313, 0.999], ["Si", 0.8239, 0.6645, 0.9993], ["Si", 0.8326, 0.1664, 0.0003], ["C", 0.1672, 0.6642, 0.0131], ["C", 0.3295, 0.9913, 0.0134], ["C", 0.1682, 0.167, 0.0129], ["C", 0.331, 0.4985, 0.0138], ["C", 0.5021, 0.8331, 0.0134], ["C", 0.4985, 0.3284, 0.014], ["C", 0.6584, 0.6633, 0.0129], ["C", 0.8351, 0.0007, 0.0133], ["C", 0.6665, 0.1661, 0.0138], ["C", 0.8288, 0.4999, 0.0139], ["C", 0.9957, 0.8313, 0.0127], ["C", 0.9976, 0.331, 0.0145], ["Si", 0.1675, 0.6669, 0.0555], ["Si", 0.3324, 0.9981, 0.0556], ["Si", 0.167, 0.1668, 0.0554], ["Si", 0.333, 0.5, 0.0557], ["Si", 0.5004, 0.8331, 0.0556], ["Si", 0.5, 0.3326, 0.0557], ["Si", 0.6649, 0.666, 0.0554], ["Si", 0.8336, 1.0, 0.0556], ["Si", 0.6667, 0.1667, 0.0558], ["Si", 0.832, 0.5001, 0.0558], ["Si", 0.9994, 0.8331, 0.0553], ["Si", 0.9996, 0.3327, 0.0563], ["C", 0.1667, 0.5, 0.0697], ["C", 0.3333, 0.8333, 0.0697], ["C", 0.1667, 1.0, 0.0697], ["C", 0.3333, 0.3333, 0.0697], ["C", 0.5, 0.6667, 0.0697], ["C", 0.5, 0.1667, 0.0697], ["C", 0.6667, 0.5, 0.0697], ["C", 0.8333, 0.8333, 0.0697], ["C", 0.6667, 1.0, 0.0697], ["C", 0.8333, 0.3333, 0.0697], ["C", 0.0, 0.6667, 0.0697], ["C", 0.0, 0.1667, 0.0697], ["Si", 0.1667, 0.5, 0.1117], ["Si", 0.3333, 0.8333, 0.1117], ["Si", 0.1667, 1.0, 0.1117], ["Si", 0.3333, 0.3333, 0.1117], ["Si", 0.5, 0.6667, 0.1117], ["Si", 0.5, 0.1667, 0.1117], ["Si", 0.6667, 0.5, 0.1117], ["Si", 0.8333, 0.8333, 0.1117], ["Si", 0.6667, 1.0, 0.1117], ["Si", 0.8333, 0.3333, 0.1117], ["Si", 0.0, 0.6667, 0.1117], ["Si", 0.0, 0.1667, 0.1117], ["C", 0.1667, 0.6667, 0.1257], ["C", 0.3333, 0.0, 0.1257], ["C", 0.1667, 0.1667, 0.1257], ["C", 0.3333, 0.5, 0.1257], ["C", 0.5, 0.8333, 0.1257], ["C", 0.5, 0.3333, 0.1257], ["C", 0.6667, 0.6667, 0.1257], ["C", 0.8333, 0.0, 0.1257], ["C", 0.6667, 0.1667, 0.1257], ["C", 0.8333, 0.5, 0.1257], ["C", 0.0, 0.8333, 0.1257], ["C", 0.0, 0.3333, 0.1257], ["Si", 0.1667, 0.6667, 0.1676], ["Si", 0.3333, 0.0, 0.1676], ["Si", 0.1667, 0.1667, 0.1676], ["Si", 0.3333, 0.5, 0.1676], ["Si", 0.5, 0.8333, 0.1676], ["Si", 0.5, 0.3333, 0.1676], ["Si", 0.6667, 0.6667, 0.1676], ["Si", 0.8333, 0.0, 0.1676], ["Si", 0.6667, 0.1667, 0.1676], ["Si", 0.8333, 0.5, 0.1676], ["Si", 0.0, 0.8333, 0.1676], ["Si", 0.0, 0.3333, 0.1676], ["C", 1.0, 0.5, 0.1814], ["C", 0.1667, 0.8333, 0.1814], ["C", 0.0, 0.0, 0.1814], ["C", 0.1667, 0.3333, 0.1814], ["C", 0.3333, 0.6667, 0.1814], ["C", 0.3333, 0.1667, 0.1814], ["C", 0.5, 0.5, 0.1814], ["C", 0.6667, 0.8333, 0.1814], ["C", 0.5, 1.0, 0.1814], ["C", 0.6667, 0.3333, 0.1814], ["C", 0.8333, 0.6667, 0.1814], ["C", 0.8333, 0.1667, 0.1814], ["Si", 1.0, 0.5, 0.2235], ["Si", 0.1667, 0.8333, 0.2235], ["Si", 0.0, 0.0, 0.2235], ["Si", 0.1667, 0.3333, 0.2235], ["Si", 0.3333, 0.6667, 0.2235], ["Si", 0.3333, 0.1667, 0.2235], ["Si", 0.5, 0.5, 0.2235], ["Si", 0.6667, 0.8333, 0.2235], ["Si", 0.5, 1.0, 0.2235], ["Si", 0.6667, 0.3333, 0.2235], ["Si", 0.8333, 0.6667, 0.2235], ["Si", 0.8333, 0.1667, 0.2235], ["C", 0.1667, 0.6667, 0.2375], ["C", 0.3333, 0.0, 0.2375], ["C", 0.1667, 0.1667, 0.2375], ["C", 0.3333, 0.5, 0.2375], ["C", 0.5, 0.8333, 0.2375], ["C", 0.5, 0.3333, 0.2375], ["C", 0.6667, 0.6667, 0.2375], ["C", 0.8333, 0.0, 0.2375], ["C", 0.6667, 0.1667, 0.2375], ["C", 0.8333, 0.5, 0.2375], ["C", 0.0, 0.8333, 0.2375], ["C", 0.0, 0.3333, 0.2375], ["H", 0.1667, 0.6667, 0.2612], ["H", 0.3333, 0.0, 0.2612], ["H", 0.1667, 0.1667, 0.2612], ["H", 0.3333, 0.5, 0.2612], ["H", 0.5, 0.8333, 0.2612], ["H", 0.5, 0.3333, 0.2612], ["H", 0.6667, 0.6667, 0.2612], ["H", 0.8333, 0.0, 0.2612], ["H", 0.6667, 0.1667, 0.2612], ["H", 0.8333, 0.5, 0.2612], ["H", 0.0, 0.8333, 0.2612], ["H", 0.0, 0.3333, 0.2612], ["O", 0.3468, 0.2298, 0.8055], ["O", 0.3384, 0.1429, 0.9642], ["O", 0.1124, 0.5455, 0.9155], ["O", 0.6776, 0.8455, 0.6456], ["La", 0.5874, 0.4613, 0.6806], ["O", 0.5128, 0.0036, 0.9635], ["O", 0.6895, 0.853, 0.9619], ["La", 0.2582, 0.0417, 0.6827], ["O", 0.3117, 0.4594, 0.7743], ["O", 0.8228, 0.1799, 0.6449], ["La", 0.2638, 0.235, 0.9308], ["O", 0.5079, 0.0145, 0.6461], ["O", 0.1758, 0.2889, 0.8453], ["O", 0.3369, 0.1939, 0.6436], ["La", 0.8114, 0.4083, 0.8568], ["O", 0.8268, 0.8822, 0.7648], ["O", 0.6826, 0.7967, 0.8358], ["Hf", 0.1523, 0.1106, 0.8284], ["O", 0.7177, 0.0443, 0.912], ["O", 0.9947, 0.7294, 0.8813], ["O", 0.2008, 0.5513, 0.6961], ["La", 0.5932, 0.9297, 0.8694], ["O", 0.9805, 0.4845, 0.9662], ["O", 0.8653, 0.3699, 0.7877], ["O", 0.8352, 0.1707, 0.9624], ["O", 0.0471, 0.4933, 0.8455], ["O", 0.6652, 0.3364, 0.6449], ["O", 0.4333, 0.7354, 0.8976], ["O", 0.7957, 0.8339, 0.9015], ["O", 0.8462, 0.3426, 0.6963], ["Hf", 0.658, 0.1785, 0.6756], ["O", 0.8229, 0.343, 0.9115], ["O", 0.6093, 0.0097, 0.7037], ["O", 0.3925, 0.4285, 0.8987], ["O", 0.1696, 0.8397, 0.6451], ["Hf", 0.288, 0.5197, 0.7332], ["O", 0.6817, 0.7915, 0.7059], ["O", 0.3184, 0.6553, 0.6416], ["O", 0.8291, 0.6808, 0.6481], ["La", 0.4512, 0.3086, 0.7579], ["La", 0.4723, 0.4243, 0.8413], ["La", 0.0393, 0.0982, 0.7432], ["La", 0.0448, 0.3226, 0.6727], ["O", 0.7016, 0.416, 0.7461], ["La", 0.0403, 0.6636, 0.6837], ["O", 0.7863, 0.1132, 0.826], ["O", 0.361, 0.6778, 0.9623], ["O", 0.4169, 0.8997, 0.834], ["Hf", 0.8316, 0.7453, 0.8623], ["O", 0.6124, 0.2405, 0.8274], ["O", 0.8825, 0.6406, 0.8261], ["O", 0.5863, 0.5281, 0.7936], ["Hf", 0.6439, 0.1663, 0.9334], ["O", 0.6877, 0.5371, 0.8721], ["O", 0.4849, 0.0906, 0.7772], ["O", 0.0052, 0.0187, 0.6445], ["O", 0.4459, 0.7464, 0.7404], ["La", 0.5501, 0.6375, 0.9294], ["O", 0.0204, 0.1941, 0.9143], ["La", 0.1006, 0.3964, 0.8027], ["O", 0.1397, 0.8036, 0.9618], ["O", 0.1554, 0.3422, 0.9634], ["Hf", 0.6943, 0.1606, 0.7907], ["O", 0.78, 0.1505, 0.7505], ["O", 0.9962, 0.607, 0.7398], ["O", 0.4661, 0.4617, 0.9634], ["Hf", 0.0005, 0.3531, 0.9365], ["Hf", 0.6676, 0.9237, 0.737], ["O", 0.0257, 0.1317, 0.7945], ["La", 0.3289, 0.8351, 0.9306], ["O", 0.6346, 0.9377, 0.7839], ["Hf", 0.4048, 0.0743, 0.8212], ["La", 0.1417, 0.7459, 0.8363], ["La", 0.9314, 0.6215, 0.9298], ["Hf", 0.8534, 0.9952, 0.9324], ["O", 0.0062, 0.4952, 0.6445], ["O", 0.4908, 0.5101, 0.6436], ["O", 0.8035, 0.6614, 0.9631], ["La", 0.4439, 0.7847, 0.6792], ["O", 0.2719, 0.8477, 0.7037], ["O", 0.6612, 0.3206, 0.9627], ["O", 0.2447, 0.087, 0.7372], ["O", 0.2864, 0.0816, 0.8555], ["O", 0.1942, 0.9362, 0.802], ["Hf", 0.8835, 0.3884, 0.7405], ["La", 0.8127, 0.6274, 0.7763], ["O", 0.9212, 0.0786, 0.699], ["O", 0.0049, 0.01, 0.962], ["La", 0.2298, 0.4911, 0.8788], ["O", 0.0708, 0.3597, 0.7408], ["O", 0.9956, 0.8572, 0.6981], ["La", 0.4559, 0.6986, 0.7973], ["O", 0.2171, 0.6689, 0.791], ["O", 0.9585, 0.9335, 0.8373], ["Hf", 0.8528, 0.8895, 0.6763], ["O", 0.4866, 0.0658, 0.9047], ["La", 0.2587, 0.862, 0.7548], ["O", 0.5182, 0.2249, 0.6952], ["O", 0.3703, 0.5693, 0.838], ["O", 0.3884, 0.4263, 0.7152], ["Hf", 0.8207, 0.96, 0.8076]]}, "structure_after_r2scan": {"lattice_angstrom": [[9.228, 5.328, 0.0], [-9.228, 5.328, 0.0], [0.0, 0.0, 45.07]], "sites_fractional": [["Si", 0.0024, 0.5014, 0.6089], ["Si", 0.1657, 0.8359, 0.6092], ["Si", 0.9988, 0.005, 0.609], ["Si", 0.1682, 0.3362, 0.5986], ["Si", 0.328, 0.6708, 0.6068], ["Si", 0.337, 0.1746, 0.6095], ["Si", 0.4999, 0.5052, 0.6085], ["Si", 0.6687, 0.8359, 0.6092], ["Si", 0.4989, 0.0027, 0.6094], ["Si", 0.6681, 0.3357, 0.6084], ["Si", 0.833, 0.6702, 0.6107], ["Si", 0.8282, 0.1645, 0.608], ["C", 0.1628, 0.6691, 0.5933], ["C", 0.3333, 0.0041, 0.5953], ["C", 0.1675, 0.1682, 0.5941], ["C", 0.3338, 0.5044, 0.5933], ["C", 0.5009, 0.8364, 0.595], ["C", 0.5021, 0.3386, 0.5946], ["C", 0.6676, 0.6693, 0.5948], ["C", 0.833, 0.0023, 0.5941], ["C", 0.6652, 0.1682, 0.5942], ["C", 0.8352, 0.5037, 0.5957], ["C", 0.9987, 0.8371, 0.5956], ["C", 0.998, 0.3323, 0.594], ["Si", 0.1654, 0.6677, 0.5522], ["Si", 0.3338, 0.0007, 0.553], ["Si", 0.1667, 0.1656, 0.5514], ["Si", 0.3343, 0.5013, 0.551], ["Si", 0.5005, 0.8346, 0.5528], ["Si", 0.5011, 0.3342, 0.5527], ["Si", 0.6676, 0.667, 0.5528], ["Si", 0.8325, 0.9995, 0.5524], ["Si", 0.6656, 0.1661, 0.5524], ["Si", 0.8338, 0.5018, 0.5531], ["Si", 0.9989, 0.8332, 0.5531], ["Si", 0.9989, 0.3329, 0.5512], ["C", 0.1667, 0.5, 0.5383], ["C", 0.3333, 0.8333, 0.5383], ["C", 0.1667, 1.0, 0.5383], ["C", 0.3333, 0.3333, 0.5383], ["C", 0.5, 0.6667, 0.5383], ["C", 0.5, 0.1667, 0.5383], ["C", 0.6667, 0.5, 0.5383], ["C", 0.8333, 0.8333, 0.5383], ["C", 0.6667, 1.0, 0.5383], ["C", 0.8333, 0.3333, 0.5383], ["C", 0.0, 0.6667, 0.5383], ["C", 0.0, 0.1667, 0.5383], ["Si", 0.1667, 0.5, 0.4963], ["Si", 0.3333, 0.8333, 0.4963], ["Si", 0.1667, 1.0, 0.4963], ["Si", 0.3333, 0.3333, 0.4963], ["Si", 0.5, 0.6667, 0.4963], ["Si", 0.5, 0.1667, 0.4963], ["Si", 0.6667, 0.5, 0.4963], ["Si", 0.8333, 0.8333, 0.4963], ["Si", 0.6667, 1.0, 0.4963], ["Si", 0.8333, 0.3333, 0.4963], ["Si", 0.0, 0.6667, 0.4963], ["Si", 0.0, 0.1667, 0.4963], ["C", 0.1667, 0.6667, 0.4823], ["C", 0.3333, 0.0, 0.4823], ["C", 0.1667, 0.1667, 0.4823], ["C", 0.3333, 0.5, 0.4823], ["C", 0.5, 0.8333, 0.4823], ["C", 0.5, 0.3333, 0.4823], ["C", 0.6667, 0.6667, 0.4823], ["C", 0.8333, 0.0, 0.4823], ["C", 0.6667, 0.1667, 0.4823], ["C", 0.8333, 0.5, 0.4823], ["C", 0.0, 0.8333, 0.4823], ["C", 0.0, 0.3333, 0.4823], ["Si", 0.1667, 0.6667, 0.4404], ["Si", 0.3333, 0.0, 0.4404], ["Si", 0.1667, 0.1667, 0.4404], ["Si", 0.3333, 0.5, 0.4404], ["Si", 0.5, 0.8333, 0.4404], ["Si", 0.5, 0.3333, 0.4404], ["Si", 0.6667, 0.6667, 0.4404], ["Si", 0.8333, 0.0, 0.4404], ["Si", 0.6667, 0.1667, 0.4404], ["Si", 0.8333, 0.5, 0.4404], ["Si", 0.0, 0.8333, 0.4404], ["Si", 0.0, 0.3333, 0.4404], ["C", 1.0, 0.5, 0.4266], ["C", 0.1667, 0.8333, 0.4266], ["C", 0.0, 0.0, 0.4266], ["C", 0.1667, 0.3333, 0.4266], ["C", 0.3333, 0.6667, 0.4266], ["C", 0.3333, 0.1667, 0.4266], ["C", 0.5, 0.5, 0.4266], ["C", 0.6667, 0.8333, 0.4266], ["C", 0.5, 1.0, 0.4266], ["C", 0.6667, 0.3333, 0.4266], ["C", 0.8333, 0.6667, 0.4266], ["C", 0.8333, 0.1667, 0.4266], ["Si", 1.0, 0.5, 0.3846], ["Si", 0.1667, 0.8333, 0.3846], ["Si", 0.0, 0.0, 0.3846], ["Si", 0.1667, 0.3333, 0.3846], ["Si", 0.3333, 0.6667, 0.3846], ["Si", 0.3333, 0.1667, 0.3846], ["Si", 0.5, 0.5, 0.3846], ["Si", 0.6667, 0.8333, 0.3846], ["Si", 0.5, 1.0, 0.3846], ["Si", 0.6667, 0.3333, 0.3846], ["Si", 0.8333, 0.6667, 0.3846], ["Si", 0.8333, 0.1667, 0.3846], ["C", 0.1667, 0.6667, 0.3706], ["C", 0.3333, 0.0, 0.3706], ["C", 0.1667, 0.1667, 0.3706], ["C", 0.3333, 0.5, 0.3706], ["C", 0.5, 0.8333, 0.3706], ["C", 0.5, 0.3333, 0.3706], ["C", 0.6667, 0.6667, 0.3706], ["C", 0.8333, 0.0, 0.3706], ["C", 0.6667, 0.1667, 0.3706], ["C", 0.8333, 0.5, 0.3706], ["C", 0.0, 0.8333, 0.3706], ["C", 0.0, 0.3333, 0.3706], ["H", 0.1667, 0.6667, 0.3468], ["H", 0.3333, 0.0, 0.3468], ["H", 0.1667, 0.1667, 0.3468], ["H", 0.3333, 0.5, 0.3468], ["H", 0.5, 0.8333, 0.3468], ["H", 0.5, 0.3333, 0.3468], ["H", 0.6667, 0.6667, 0.3468], ["H", 0.8333, 0.0, 0.3468], ["H", 0.6667, 0.1667, 0.3468], ["H", 0.8333, 0.5, 0.3468], ["H", 0.0, 0.8333, 0.3468], ["H", 0.0, 0.3333, 0.3468], ["Si", 0.9977, 0.496, 0.002], ["Si", 0.167, 0.8286, 0.9983], ["Si", 0.001, 0.9983, 0.9983], ["Si", 0.1673, 0.3322, 0.9998], ["Si", 0.3347, 0.6636, 0.0003], ["Si", 0.3336, 0.1635, 0.0007], ["Si", 0.4952, 0.4931, 0.0003], ["Si", 0.6673, 0.831, 0.9985], ["Si", 0.5027, 0.9989, 0.0012], ["Si", 0.665, 0.3312, 0.0001], ["Si", 0.8281, 0.6629, 0.9989], ["Si", 0.833, 0.1643, 0.0003], ["C", 0.1665, 0.6639, 0.0138], ["C", 0.3327, 0.9953, 0.0136], ["C", 0.166, 0.1644, 0.0134], ["C", 0.3317, 0.4969, 0.0143], ["C", 0.5021, 0.8316, 0.0138], ["C", 0.4995, 0.3301, 0.0145], ["C", 0.6638, 0.6639, 0.0132], ["C", 0.8338, 0.9978, 0.0129], ["C", 0.6683, 0.1662, 0.0142], ["C", 0.8313, 0.4989, 0.0139], ["C", 0.9996, 0.8306, 0.012], ["C", 0.9989, 0.3295, 0.0143], ["Si", 0.1668, 0.6667, 0.0557], ["Si", 0.3327, 0.9985, 0.0556], ["Si", 0.1662, 0.1662, 0.0554], ["Si", 0.3329, 0.4993, 0.0559], ["Si", 0.5007, 0.8329, 0.0556], ["Si", 0.5, 0.3328, 0.0559], ["Si", 0.666, 0.6664, 0.0553], ["Si", 0.8333, 0.9995, 0.0553], ["Si", 0.6672, 0.1668, 0.056], ["Si", 0.8325, 0.5, 0.0558], ["Si", 0.0, 0.8329, 0.0549], ["Si", 0.9998, 0.3323, 0.056], ["C", 0.1667, 0.5, 0.0697], ["C", 0.3333, 0.8333, 0.0697], ["C", 0.1667, 1.0, 0.0697], ["C", 0.3333, 0.3333, 0.0697], ["C", 0.5, 0.6667, 0.0697], ["C", 0.5, 0.1667, 0.0697], ["C", 0.6667, 0.5, 0.0697], ["C", 0.8333, 0.8333, 0.0697], ["C", 0.6667, 1.0, 0.0697], ["C", 0.8333, 0.3333, 0.0697], ["C", 0.0, 0.6667, 0.0697], ["C", 0.0, 0.1667, 0.0697], ["Si", 0.1667, 0.5, 0.1117], ["Si", 0.3333, 0.8333, 0.1117], ["Si", 0.1667, 1.0, 0.1117], ["Si", 0.3333, 0.3333, 0.1117], ["Si", 0.5, 0.6667, 0.1117], ["Si", 0.5, 0.1667, 0.1117], ["Si", 0.6667, 0.5, 0.1117], ["Si", 0.8333, 0.8333, 0.1117], ["Si", 0.6667, 1.0, 0.1117], ["Si", 0.8333, 0.3333, 0.1117], ["Si", 0.0, 0.6667, 0.1117], ["Si", 0.0, 0.1667, 0.1117], ["C", 0.1667, 0.6667, 0.1257], ["C", 0.3333, 0.0, 0.1257], ["C", 0.1667, 0.1667, 0.1257], ["C", 0.3333, 0.5, 0.1257], ["C", 0.5, 0.8333, 0.1257], ["C", 0.5, 0.3333, 0.1257], ["C", 0.6667, 0.6667, 0.1257], ["C", 0.8333, 0.0, 0.1257], ["C", 0.6667, 0.1667, 0.1257], ["C", 0.8333, 0.5, 0.1257], ["C", 0.0, 0.8333, 0.1257], ["C", 0.0, 0.3333, 0.1257], ["Si", 0.1667, 0.6667, 0.1676], ["Si", 0.3333, 0.0, 0.1676], ["Si", 0.1667, 0.1667, 0.1676], ["Si", 0.3333, 0.5, 0.1676], ["Si", 0.5, 0.8333, 0.1676], ["Si", 0.5, 0.3333, 0.1676], ["Si", 0.6667, 0.6667, 0.1676], ["Si", 0.8333, 0.0, 0.1676], ["Si", 0.6667, 0.1667, 0.1676], ["Si", 0.8333, 0.5, 0.1676], ["Si", 0.0, 0.8333, 0.1676], ["Si", 0.0, 0.3333, 0.1676], ["C", 1.0, 0.5, 0.1814], ["C", 0.1667, 0.8333, 0.1814], ["C", 0.0, 0.0, 0.1814], ["C", 0.1667, 0.3333, 0.1814], ["C", 0.3333, 0.6667, 0.1814], ["C", 0.3333, 0.1667, 0.1814], ["C", 0.5, 0.5, 0.1814], ["C", 0.6667, 0.8333, 0.1814], ["C", 0.5, 1.0, 0.1814], ["C", 0.6667, 0.3333, 0.1814], ["C", 0.8333, 0.6667, 0.1814], ["C", 0.8333, 0.1667, 0.1814], ["Si", 1.0, 0.5, 0.2235], ["Si", 0.1667, 0.8333, 0.2235], ["Si", 0.0, 0.0, 0.2235], ["Si", 0.1667, 0.3333, 0.2235], ["Si", 0.3333, 0.6667, 0.2235], ["Si", 0.3333, 0.1667, 0.2235], ["Si", 0.5, 0.5, 0.2235], ["Si", 0.6667, 0.8333, 0.2235], ["Si", 0.5, 1.0, 0.2235], ["Si", 0.6667, 0.3333, 0.2235], ["Si", 0.8333, 0.6667, 0.2235], ["Si", 0.8333, 0.1667, 0.2235], ["C", 0.1667, 0.6667, 0.2375], ["C", 0.3333, 0.0, 0.2375], ["C", 0.1667, 0.1667, 0.2375], ["C", 0.3333, 0.5, 0.2375], ["C", 0.5, 0.8333, 0.2375], ["C", 0.5, 0.3333, 0.2375], ["C", 0.6667, 0.6667, 0.2375], ["C", 0.8333, 0.0, 0.2375], ["C", 0.6667, 0.1667, 0.2375], ["C", 0.8333, 0.5, 0.2375], ["C", 0.0, 0.8333, 0.2375], ["C", 0.0, 0.3333, 0.2375], ["H", 0.1667, 0.6667, 0.2612], ["H", 0.3333, 0.0, 0.2612], ["H", 0.1667, 0.1667, 0.2612], ["H", 0.3333, 0.5, 0.2612], ["H", 0.5, 0.8333, 0.2612], ["H", 0.5, 0.3333, 0.2612], ["H", 0.6667, 0.6667, 0.2612], ["H", 0.8333, 0.0, 0.2612], ["H", 0.6667, 0.1667, 0.2612], ["H", 0.8333, 0.5, 0.2612], ["H", 0.0, 0.8333, 0.2612], ["H", 0.0, 0.3333, 0.2612], ["O", 0.3859, 0.2191, 0.8036], ["O", 0.3329, 0.1557, 0.9651], ["O", 0.1214, 0.5282, 0.9127], ["O", 0.6834, 0.8416, 0.6454], ["La", 0.5906, 0.4509, 0.6795], ["O", 0.5194, 0.0052, 0.9648], ["O", 0.682, 0.8378, 0.9613], ["La", 0.2907, 0.0238, 0.6823], ["O", 0.332, 0.4348, 0.7719], ["O", 0.8248, 0.1692, 0.6444], ["La", 0.2778, 0.1748, 0.9218], ["O", 0.5059, 0.0115, 0.6463], ["O", 0.2077, 0.2837, 0.8428], ["O", 0.3334, 0.1907, 0.645], ["La", 0.8421, 0.3944, 0.8613], ["O", 0.8952, 0.8404, 0.7702], ["O", 0.7236, 0.7706, 0.8339], ["Hf", 0.1893, 0.1048, 0.8268], ["O", 0.6763, 0.0122, 0.9128], ["O", 0.048, 0.7567, 0.8834], ["O", 0.2145, 0.5148, 0.6921], ["La", 0.6246, 0.8852, 0.8678], ["O", 0.9892, 0.4834, 0.9657], ["O", 0.8946, 0.3501, 0.7869], ["O", 0.8345, 0.1652, 0.9621], ["O", 0.0742, 0.4739, 0.8462], ["O", 0.6692, 0.3294, 0.6448], ["O", 0.4602, 0.7039, 0.8982], ["O", 0.8117, 0.8394, 0.8999], ["O", 0.8592, 0.3221, 0.6956], ["Hf", 0.6664, 0.1696, 0.6744], ["O", 0.8253, 0.3305, 0.9118], ["O", 0.6102, 0.9922, 0.7013], ["O", 0.4131, 0.397, 0.8968], ["O", 0.1642, 0.8342, 0.645], ["Hf", 0.2966, 0.4872, 0.7309], ["O", 0.6895, 0.7618, 0.7037], ["O", 0.3109, 0.6644, 0.6418], ["O", 0.8309, 0.6767, 0.648], ["La", 0.4802, 0.2929, 0.7568], ["La", 0.5018, 0.4048, 0.8447], ["La", 0.0662, 0.0452, 0.7428], ["La", 0.0401, 0.2896, 0.6745], ["O", 0.7318, 0.4035, 0.7456], ["La", 0.069, 0.6483, 0.6832], ["O", 0.8032, 0.0746, 0.8251], ["O", 0.3447, 0.67, 0.9644], ["O", 0.4375, 0.8973, 0.8436], ["Hf", 0.8727, 0.7434, 0.8641], ["O", 0.6534, 0.2302, 0.8283], ["O", 0.9122, 0.6243, 0.8311], ["O", 0.6137, 0.513, 0.7922], ["Hf", 0.6422, 0.1737, 0.9345], ["O", 0.7271, 0.542, 0.8793], ["O", 0.5147, 0.056, 0.7808], ["O", 0.0003, 0.0229, 0.6453], ["O", 0.4411, 0.709, 0.7382], ["La", 0.5965, 0.6046, 0.9266], ["O", 0.0084, 0.1796, 0.9132], ["La", 0.1307, 0.3844, 0.8028], ["O", 0.1672, 0.8148, 0.9612], ["O", 0.1572, 0.3336, 0.9633], ["Hf", 0.7262, 0.1384, 0.7911], ["O", 0.7878, 0.1427, 0.7477], ["O", 0.0373, 0.5899, 0.7395], ["O", 0.4836, 0.4796, 0.9646], ["Hf", 0.0118, 0.3447, 0.937], ["Hf", 0.7077, 0.9353, 0.7303], ["O", 0.0577, 0.1162, 0.7927], ["La", 0.3739, 0.8262, 0.931], ["O", 0.6897, 0.9153, 0.7776], ["Hf", 0.4419, 0.0672, 0.8237], ["La", 0.1776, 0.7294, 0.8382], ["La", 0.9772, 0.6425, 0.9314], ["Hf", 0.8443, 0.9919, 0.9329], ["O", 0.0085, 0.48, 0.6442], ["O", 0.4899, 0.5149, 0.6443], ["O", 0.8165, 0.655, 0.9622], ["La", 0.4617, 0.753, 0.6786], ["O", 0.2902, 0.8201, 0.702], ["O", 0.6635, 0.3226, 0.9639], ["O", 0.2779, 0.0555, 0.7376], ["O", 0.3433, 0.1226, 0.8561], ["O", 0.2298, 0.9277, 0.8071], ["Hf", 0.9054, 0.3696, 0.74], ["La", 0.8469, 0.5978, 0.7801], ["O", 0.8978, 0.0337, 0.7047], ["O", 0.9946, 0.9997, 0.9616], ["La", 0.2591, 0.4774, 0.8798], ["O", 0.083, 0.3268, 0.7368], ["O", 0.0208, 0.859, 0.6979], ["La", 0.5012, 0.6643, 0.7927], ["O", 0.2522, 0.655, 0.7932], ["O", 0.9987, 0.9375, 0.8403], ["Hf", 0.8621, 0.8615, 0.6749], ["O", 0.4627, 0.1095, 0.9134], ["La", 0.2907, 0.8295, 0.7551], ["O", 0.5364, 0.2194, 0.6963], ["O", 0.4164, 0.5654, 0.8379], ["O", 0.4022, 0.3976, 0.714], ["Hf", 0.8613, 0.935, 0.8069]]}, "definitions": "The barrier for holes is the channel's valence edge less the insulator's, and that for electrons is the insulator's conduction edge less the channel's. By our own rule, the glass's valence edge passes over one filled level for every 20 anions, which in oxides usually puts it 0.2 to 0.7 eV under the highest, and with nitrogen can put it further. Its conduction edge passes over up to as many empty levels that are spread over fewer than ten atoms.", "run_times": ["r²SCAN and HSE06 on the channel's crystal (8 atoms): 8 s on 16 vCPUs (Intel Xeon).", "melt, quench and vibrations of the glass with PET-MAD, 6 runs (100 atoms): 1,805 to 3,463 s each on 4 vCPUs (AMD EPYC).", "r²SCAN relaxation of the glass in the DFT code, 6 runs (100 atoms): 272 to 474 s each on 16 vCPUs (AMD EPYC, Intel Xeon).", "levels of the glass in the DFT code, once with HSE06 and twice with dielectric-dependent PBE0, 6 runs (100 atoms): 453 to 999 s each on 16 vCPUs (AMD EPYC, Intel Xeon).", "melt and quench of the insulator on the channel with PET-MAD, 10 runs (269 atoms): 678 to 1,747 s each on 16 vCPUs (AMD EPYC, Intel Xeon).", "r²SCAN relaxation of the stack in the DFT code, 10 runs (365 atoms): 218 to 701 s each on 16 vCPUs (AMD EPYC, Intel Xeon)."]}